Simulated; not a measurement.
{"step": "CH3CCHCCH2* → CH3CCHCCH* + H*", "face": "ScSi(010)", "about": "Part of a network of reactions for the thermal atomic layer deposition of ScSi on itself. The slab was cut from the crystal at rev-vdW-DF2's lattice (a = 3.975, b = 9.870, c = 3.658 Å), and is 7.6 Å thick, with its lowest 50% of atoms held and Sc and Si outermost. In rev-vdW-DF2 it had the lowest surface energy of 26 endings of 9 low-index faces that aren't polar, each in its smallest cell, at chemical potentials midway between those of the film's equilibria with its two neighbouring solids. In rev-vdW-DF2's tests of this slab with Cl, CO and an adatom, a finer k-mesh than the energies' moved an energy of adsorption by up to 0.01 eV (0.6%), a wider cell (where the site was the same) by 0.007 eV (0.3%), and more held layers by 0.02 eV (1.1%), where the percentages are of those energies' mean size. Its low work function can bring the program's warning of density in the vacuum, but 7.5 Å more vacuum moved the energies of HN(CH₃)₂, CH₃ and Br by at most 0.001 eV (0.1% of their binding).", "method": "Plane-wave PAW DFT in our DFT code. rev-vdW-DF2 made the structures and vibrations, from starts that learned potentials proposed, and r²SCAN+rVV10, optB88-vdW and RPBE are single points on those structures. optB88-vdW is close kin to rev-vdW-DF2, so their agreement shows little, and RPBE has no dispersion, so it binds large fragments too weakly. A star marks what is adsorbed. Each fragment is alone in its cell on a clean face, where a film that grows is crowded and rough. Energies are electronic, with no zero-point energy unless they say so. The slab is Sc32Si32, with its lowest 32 atoms held, in a cell of 1.16 nm² by 25 Å, with a dipole correction. Its k-mesh is 2×2 shifted for structures and 3×3 for energies, which are extrapolated from a Gaussian smearing of 0.2 eV. Each energy had a search for lower electronic states. rev-vdW-DF2's also tested for a magnet, and the other methods have spin only where it found one. Wavenumbers are with the slab held still, so by the reduced mass the stretch of a bond to one of its atoms is too low, by up to about half where that atom is much the lighter. Reactants and products are each at their lowest found, and apart, from runs that aren't among those timed here. Atoms count as bonded within 1.22 times the sum of their covalent radii plus 0.1 Å, and hollows of different stacking aren't told apart.", "search": "The learned potential PET-MAD began 18 scans and 40 guesses with the bonds half made, and refined the lowest, which it also tried at 24 other places. Another learned potential climbed from 32 copies of the lowest tops. DFT tried 4 of the lowest paths, and a lower one may exist. Moves between sites and conformers are taken to be faster than the step. One calculator jumped between all these structures, which is the likely cause of any warning on its trajectory's energy.", "known_errors": ["Against 15 barriers of small molecules on Ru, Rh, Ir and NiAl, derived from measurements (three are those of functionals that match molecular beams, one of them RPBE), the mean absolute error was 0.41 eV (46% of the mean size) in rev-vdW-DF2, 0.50 (55%) in r²SCAN+rVV10, 0.35 (39%) in optB88-vdW and 0.16 (18%) in RPBE. On average rev-vdW-DF2 put the 7 from the gas 0.56 eV (77%) too low, the 5 splittings on the surface 0.29 eV (31%) too low and the 3 recombinations 0.28 eV (22%) too high. In rev-vdW-DF2, 29 differences between them of over 0.2 eV (0.87 on average) were 58% off, and 86% had the right sign. So rev-vdW-DF2 missed our pass mark (0.2 eV and 25%, with differences under 50% off and 85% right in sign). RPBE met it. Trends between faces are barely tested. No measured case had a halogen, a precursor or a large ligand, or was on Mo or a silicide.", "A random 162 steps were searched again on PET-MAD alone, about three times as hard and from another seed. In rev-vdW-DF2 its top was over 0.1 eV lower (about 14% of a typical barrier) in 24, and that much higher in 11. Only 10 of the lower ones were converged saddles that lead to the products, and those were at most 0.5 eV lower.", "As a test of the program alone, VASP made r²SCAN+rVV10 single points on the same structures for 1099 steps of smaller fragments without spin. Its barriers differed from our DFT code's by a mean 0.004 eV (0.6% of their mean size), and by at most 0.03."], "outcome": "The top is a saddle that was converged on DFT's forces, with a negative curvature along its mode. DFT relaxations from its two sides gave the structures before and after it. Those could stop at 0.05 eV/Å, so either may be a shelf and no true minimum.", "top_above_the_reactants_eV": {"rev-vdW-DF2": 0.94, "r²SCAN+rVV10": 1.02, "optB88-vdW": 0.87, "RPBE": 0.79, "range": "0.23 eV, 25% of their mean size (0.15 eV without RPBE)"}, "reaction_energy_eV": {"rev-vdW-DF2": 0.05, "r²SCAN+rVV10": 0.09, "optB88-vdW": -0.03, "RPBE": -0.1, "range": "0.19 eV, of values near zero (0.12 eV without RPBE)", "signs": "differ, but only by RPBE's"}, "rates": {"about": "By transition-state theory, at kT/h over the highest in free energy of the top and the two sides, with no tunnelling, diffusion or count of equivalent paths. Where two fragments meet, a constant is per site, and is to be multiplied by both coverages. The adsorbate's atoms vibrate harmonically on a rigid slab, with imaginary modes and those under 50 cm⁻¹ raised to that, which understates the entropy of what is loosely bound.", "°C": [200, 300, 400], "forward": {"rev-vdW-DF2_zero_point_change_to_the_top_eV": -0.14, "rev-vdW-DF2_prefactor_over_the_top_at_300_°C_per_s": "1.8e+13", "log10_rate_constant_per_s": {"rev-vdW-DF2": [4.7, 6.2, 7.4], "r²SCAN+rVV10": [3.9, 5.6, 6.8], "optB88-vdW": [5.4, 6.9, 7.9], "RPBE": [6.3, 7.6, 8.5], "range": [2.4, 2.0, 1.7], "range_without_RPBE": [1.5, 1.3, 1.1]}}, "backward": {"rev-vdW-DF2_zero_point_change_to_the_top_eV": -0.05, "rev-vdW-DF2_prefactor_over_the_top_at_300_°C_per_s": "2.1e+13", "log10_rate_constant_per_s": {"rev-vdW-DF2": [4.3, 5.9, 7.1], "r²SCAN+rVV10": [3.9, 5.6, 6.8], "optB88-vdW": [4.1, 5.8, 7.0], "RPBE": [4.2, 5.9, 7.1], "range": [0.4, 0.3, 0.3], "range_without_RPBE": [0.4, 0.3, 0.3]}}}, "in_rev-vdW-DF2": {"apart": {"CH3CCHCCH2*": "C to 2 Sc (×2); C to 2 Sc and 1 Si (×2)", "CH3CCHCCH*": "C to 2 Sc and 1 Si (×2); C to 2 Sc", "H*": "H to 2 Sc"}, "along_the_path": {"before": {"eV_against_the_top_on_the_structures_mesh": -0.89, "parting_C1–H2_Å": 1.13, "bonded": "C to 2 Sc (×2); H to 1 Sc; C to 2 Sc and 1 Si"}, "top": {"eV_against_the_top_on_the_structures_mesh": 0.0, "parting_C1–H2_Å": 1.88, "bonded": "C to 2 Sc (×2); H to 1 Sc; C to 2 Sc and 1 Si"}, "after": {"eV_against_the_top_on_the_structures_mesh": -0.49, "parting_C1–H2_Å": 2.95, "bonded": "C to 2 Sc (×2); H to 2 Sc; C to 2 Sc and 1 Si"}}, "at_the_top": {"bonds_to_the_slab_Å": {"C1–Sc(s)": [2.25, 2.33], "H2–Sc(s)": [1.9], "C4–Si(s)": [1.97], "C4–Sc(s)": [2.48, 2.58], "C7–Sc(s)": [2.37, 2.41]}, "own_bonds_Å": {"C1–C4": 1.41, "C4–C5": 1.46, "C5–C7": 1.37, "C7–C8": 1.52}, "bader_charge_e": -2.48, "bader_charges_e": {"C1": -0.51, "C4": -0.88, "C5": -0.1, "C7": -0.55, "C8": 0.01}, "work_function_eV": {"clean": 2.93, "with_it": 3.29}, "d_band_centre_of_the_bonded_atoms_when_clean_eV": 1.38, "largest_move_of_a_slab_atom_Å": 0.23, "wavenumbers_cm-1": "770i 84 115 128 176 191 242 292 314 372 407 444 503 557 752 889 922 962 1004 1023 1092 1222 1276 1331 1347 1406 1418 1471 2872 2881 2914 2938 2992", "structure_Å": "C1 0.00 0.00 1.62; H2 -1.88 -0.08 1.53; H3 -0.10 0.27 2.68; C4 0.90 -1.02 1.26; C5 1.65 -1.87 2.17; H6 1.29 -1.84 3.22; C7 2.76 -2.60 1.83; C8 3.46 -3.39 2.92; H9 4.52 -3.09 3.03; H10 2.98 -3.27 3.91; H11 3.49 -4.47 2.69; Sc(s) -1.30 -1.23 0.13; Sc(s) 1.06 1.28 0.10; Si(s) 1.33 -1.32 -0.64; Sc(s) 3.98 -1.51 0.13; Sc(s) 1.72 -3.94 0.12"}}, "run_times": ["a search for a fragment's poses with the learned potential PET-MAD (75 atoms): 605 s on 16 vCPUs (AMD EPYC).", "a search for a step's saddles with the learned potential PET-MAD (75 atoms): 844 s on 16 vCPUs (AMD EPYC).", "rev-vdW-DF2 search for a saddle and its ends in our DFT code, with the learned potential PET-MAD choosing the steps, 2 runs (75 atoms): 470 to 725 s each on 16 vCPUs (AMD EPYC, Intel Xeon).", "rev-vdW-DF2 relaxation of a slab in our DFT code (64 atoms): 66 s on 16 vCPUs (Intel Xeon).", "rev-vdW-DF2 single point on a slab in our DFT code, with a search for lower electronic states, 3 runs (64 to 75 atoms): 26 to 280 s each on 16 vCPUs (AMD EPYC, Intel Xeon).", "r²SCAN+rVV10 single point on a slab in our DFT code, with a search for lower electronic states, 2 runs (64 to 75 atoms): 88 to 99 s each on 16 vCPUs (AMD EPYC).", "optB88-vdW single point on a slab in our DFT code, with a search for lower electronic states, 2 runs (64 to 75 atoms): 34 to 66 s each on 16 vCPUs (AMD EPYC).", "RPBE single point on a slab in our DFT code, with a search for lower electronic states, 2 runs (64 to 75 atoms): 48 to 62 s each on 16 vCPUs (Intel Xeon).", "searches for saddles and their ends with a learned potential, and not DFT (75 atoms): 28 s on one shared H100.", "rev-vdW-DF2 force constants of an adsorbate by finite differences in our DFT code, 2 runs (75 atoms): 723 to 737 s each on 16 vCPUs (Intel Xeon)."]}